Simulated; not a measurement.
{"defect": "interstitial H", "place": "2.8 Å into the amorphous Al₂SiO₅ from interface 2, the N face, (000-1), of GaN under Al₂SiO₅", "stack": "Al₂SiO₅ on GaN(0001)", "series": ["interstitial H in a stack of Al₂SiO₅ on GaN(0001), by its depth at interface 2, the N face, (000-1), of GaN under Al₂SiO₅"], "model": "The clean cell has 275 atoms and is 11.5 × 11.5 Å in the plane. It repeats 13 Å of GaN and 11 Å of amorphous Al₂SiO₅, with no vacuum. The cell is a periodic stack of 13 Å of GaN(0001), at its own r²SCAN lattice in the plane, and 11 Å of amorphous Al₂SiO₅, of about 2.8 g/cm³. The channel's two faces have 14 Ga–O, 7 N–Al, 5 N–Si, 3 N–H and 1 Ga–H bonds. The film has just enough oxygen to close every shell. The learned potentials NEP89 and PET-MAD melted the film and cooled it over about 110 ps, with restraints that kept the faces' chosen bonds, the layers and a small dipole, and kept it from crystallising. It was chosen from several such quenches for a clean gap and a weak field in the channel, in r²SCAN. r²SCAN made and undid 12 defects in it, to let it settle, and relaxed its atoms and its period. A real interface has many local structures, and this is only one model.", "method": "Plane-wave PAW DFT in our DFT code, with waves that fade out about a cutoff of 510 eV and end at 561, the one k-point (¼, ¼, ¼) and 0.01 eV of Gaussian smearing. The meta-GGA r²SCAN and the screened hybrid HSE06 each relaxed all the atoms, at a fixed lattice. The learned potential PET-MAD, which knows no charge, relaxed 116 starts near this site and proposed 32 forms. Rough neutral single points, and then the relaxed states' orbitals, suggested which charges could be stable with the Fermi level between about -0.9 and 4.8 eV on HSE06's scale below. No charge past ±4 was tried, nor past ±2 in a cell that differs from the clean one only by an O atom or an added H. r²SCAN relaxed the likeliest forms, and some that were built by rule, with the charge +1, 0 or −1. In each charge that it held, it also relaxed any new form among the lowest two that another learned potential found from those forms and 32 or more distortions. That search had two rounds, whose starts and forms are counted together, repeats included. The second had more and other distortions, and handed up to twice as many forms to r²SCAN. HSE06 relaxed the lowest of them and further starts, with the charge +1, 0 or −1. Each charge's lowest state was then solved again, in every functional, with a free spin and a search for lower electronic states. A charge counts only if it stays at the defect. Its periodic images are removed by this study's own solution of Komsa and Pasquarello's model, with a Gaussian charge and a fitted dipole between layers of calculated permittivity, lined up at the far atoms. As a check, HSE06 relaxed each state again in a cell of twice the area, without that search. A layer's band edges are calculated apart, in the same functional on a k-mesh, and lined up by the potential at its inner atoms. They are the bulk material's, and lack a thin layer's confinement, though a monolayer's are those of the lone sheet. A crystal's have r²SCAN's shift from spin–orbit coupling, which nothing else has, and a glass's lie in the tails of its bands. No energy has vibrations or temperature.", "known_errors": "Against 10 measured levels of dangling bonds at Si and SiC under SiO₂, HSE06 was 0.58 eV off on average (28% of the gap). That failed our check, as it did no better between like cases than predicting no change. On Si its +1/0 levels were on average 0.31 eV too low (28%), and its 0/−1 levels 0.13 eV too high (12%). On SiC those of a C adatom over a second-layer C, which may not be the measured centre, were 2.01 eV too high (62%). On the hollow site, which was tried afterwards, its +1/0 level was 0.43 eV too low (13%), and its 0/−1 level 0.92 eV too high (28%). Against 46 measured levels of main-group defects in bulk crystals, placed in the middle of such stacks' channels, HSE06 gave a value for 43, and was 0.13 eV off on average (7% of the gap). That missed our marks, but beat predicting no change between like cases. Against 24 measured levels of transition metals placed likewise, HSE06 was 0.18 eV off on average (13% of the gap). That passed our check. Against 9 measured levels in insulators, which are less surely assigned, HSE06 gave a value for 7, and was 0.54 eV off on average (8% of the insulator's calculated gap), mostly too low. That missed our marks, but beat predicting no change between like cases. Against 36 measured valence offsets at insulators, HSE06 was 0.73 eV off on average (36% of their size), mostly too low. That missed our marks, but beat predicting no change between like cases. HSE06's isotropic hyperfine couplings were a median of 22% from 9 measured ones. That missed our marks, but beat predicting no change between like cases. A 4×4 k-mesh moved r²SCAN's formation energies of seven defects by up to 0.03 eV (about 1%) in a stack on Si that is 12 Å wide, and a Si vacancy's by 0.18 eV (about 5%) in one of 11 Å. The search for forms had one round unless the method says two, and it can miss a lower one, above all in a glass. After one round, a harder search put some charge over 0.1 eV lower in r²SCAN in 18 of 70 random defects, by 0.55 eV on average (19% of those formation energies) and up to 1.3. After two, a third round did so in 8 of 50 others, by 0.47 eV on average (23% of those formation energies) and up to 1.0. A state with fewer than two unpaired electrons had our DFT code's light search for lower electronic states, and its standard one lowered none of 180 such states. In 139 defects, VASP's r²SCAN levels on the same structures differed by 0.02 eV on average (0.8% of the first layer's HSE06 gap).", "notes": ["In charge 0 the atoms ended in different forms in HSE06 and r²SCAN, so part of their difference is one of structure.", "The defect may have further levels in its own layer's wider gap, since a charge whose orbital lies in the bands of GaN can't be kept on it here.", "In charge +1 it lies 5.0 Å into the amorphous Al₂SiO₅ from interface 2, the N face, (000-1), of GaN under Al₂SiO₅.", "At a level outside the gap of GaN, one of the two charges would in time give its carrier to those bands. It stays at the defect here, since this thin cell's gap is wider or its own atoms hold it."], "conventions": "Edges, levels and orbitals count from each functional's own valence edge of GaN, where that layer comes nearest to the defect. A formation energy has the Fermi level there, and exchanges atoms with H₂ molecules. Atoms keep their numbers in the clean stack. The near atoms' places count from the defect's centre, with z across the layers. Each is at its periodic image nearest that, so a bond may cross the cell's edge. An IAO charge is an atom's charge in our DFT code's intrinsic atomic orbitals. A distortion includes any shift of whole layers against each other, which so small a cell can exaggerate.", "band_edges_eV": {"HSE06": {"GaN": {"valence": 0.0}, "amorphous Al₂SiO₅": {"valence": -0.91, "conduction": 4.81}}, "HISS": {"GaN": {"valence": 0.0, "conduction": 4.06}, "amorphous Al₂SiO₅": {"valence": -1.15, "conduction": 5.61}}, "TASK": {"GaN": {"valence": 0.0, "conduction": 3.11}, "amorphous Al₂SiO₅": {"valence": -0.73, "conduction": 5.79}}, "r²SCAN": {"GaN": {"valence": 0.0}, "amorphous Al₂SiO₅": {"valence": -0.67, "conduction": 3.95}}, "G₀W₀ from HSE06, in the bulk crystal, on HSE06's scale, with no like correction to the defect's levels": {"known_error": "G₀W₀'s edges aren't shown to be better than the hybrids'. It has no vertex terms or vibrations, its gap of Si is 1.41 eV, or 26% over the 1.12 measured at room temperature, and a start from r²SCAN made seven crystals' gaps 6 to 15% narrower.", "GaN": {"valence": -0.8, "conduction": 3.11}}}, "lowest held charges as the Fermi level rises through the gap of GaN": {"HSE06": ["+1"], "HISS": ["+1", "−1"], "TASK": ["+1", "−1"], "r²SCAN": ["+1"]}, "charge_transition_levels": [{"charges": "+1/0", "eV": {"HISS": 6.04, "TASK": 4.78, "r²SCAN": 4.77}, "against GaN": {"over the conduction edge": ["HSE06", "HISS", "TASK", "r²SCAN"]}, "in_HSE06": {"both_charges_can_be_the_lowest": false, "mass_weighted_distortion_angstrom_root_u": 14.6, "note": "The two charges differ in their bonds, so the distortion and any relaxation energy include that rebonding, which may have a barrier.", "from the edges of GaN, eV": {"under_conduction": -2.41}, "from the edges of amorphous Al₂SiO₅, eV": {"over_valence": 6.53, "under_conduction": -0.81}, "eV in a cell of twice the area": 5.63}}, {"charges": "+1/−1", "eV": {"TASK": 2.84}, "against GaN": {"over the conduction edge": ["HSE06", "r²SCAN"], "in the gap": ["HISS", "TASK"]}, "in_HSE06": {"both_charges_can_be_the_lowest": true, "mass_weighted_distortion_angstrom_root_u": 15.7, "note": "The two charges differ in their bonds, so the distortion and any relaxation energy include that rebonding, which may have a barrier.", "from the edges of GaN, eV": {"under_conduction": -0.35}, "from the edges of amorphous Al₂SiO₅, eV": {"over_valence": 4.47, "under_conduction": 1.25}, "eV in a cell of twice the area": 3.57}}, {"charges": "0/−1", "eV": {"TASK": 0.9}, "against GaN": {"in the gap": ["HSE06", "HISS", "TASK", "r²SCAN"]}, "in_HSE06": {"both_charges_can_be_the_lowest": false, "mass_weighted_distortion_angstrom_root_u": 7.0, "note": "The two charges differ in their bonds, so the distortion and any relaxation energy include that rebonding, which may have a barrier.", "from the edges of GaN, eV": {"under_conduction": 1.71}, "from the edges of amorphous Al₂SiO₅, eV": {"over_valence": 2.41, "under_conduction": 3.31}, "eV in a cell of twice the area": 1.51}}], "charge_states": [{"charge": "+1", "formation_energy_eV": {"HISS": -3.7, "r²SCAN": -2.48}, "in_HSE06": {"net_spin_moment_mu_B": 0, "atoms": [{"atom": "H276", "bonds_angstrom": {"O216": 0.987}, "iao_charge": 0.37}, {"atom": "Al184", "bonds_angstrom": {"O191": 1.771, "O207": 1.79, "O188": 1.822, "N10": 1.829}, "bond_angles_degrees": [100.5, 102.2, 108.1, 109.5, 113.2, 122.8], "iao_charge": 1.26, "iao_charge_in_the_clean_stack": 1.26}, {"atom": "O251", "bonds_angstrom": {"Si169": 1.71, "Al230": 1.849, "Al253": 2.078}, "bond_angles_degrees": [110.7, 118.2, 129.3], "iao_charge": -0.88, "iao_charge_in_the_clean_stack": -0.9}, {"atom": "Al208", "bonds_angstrom": {"O227": 1.764, "O190": 1.789, "O274": 1.791, "O225": 1.813, "O264": 2.136}, "iao_charge": 1.34, "iao_charge_in_the_clean_stack": 1.37}, {"atom": "O216", "bonds_angstrom": {"H276": 0.987, "Al178": 1.809, "Al222": 1.846}, "bond_angles_degrees": [101.5, 113.7, 122.6], "iao_charge": -0.81, "iao_charge_in_the_clean_stack": -0.91}, {"atom": "O227", "bonds_angstrom": {"Si169": 1.569, "Al208": 1.764}, "bond_angles_degrees": [140.7], "iao_charge": -0.9, "iao_charge_in_the_clean_stack": -0.89}, {"atom": "Al243", "bonds_angstrom": {"O245": 1.735, "O260": 1.752, "O200": 1.814, "O196": 1.869}, "bond_angles_degrees": [80.0, 100.8, 107.0, 113.4, 116.3, 133.5], "iao_charge": 1.4, "iao_charge_in_the_clean_stack": 1.41}, {"atom": "O239", "bonds_angstrom": {"Si262": 1.596, "Al231": 1.769}, "bond_angles_degrees": [155.4], "iao_charge_in_the_clean_stack": -0.89}], "new_bonds_angstrom": {"O196–Al243": 1.87, "Al206–O249": 2.12, "Al208–O227": 1.76, "Al208–O264": 2.14, "O216–H276": 0.99, "O251–Al253": 2.08}, "broken_bonds_angstrom": {"Al184–O251": 2.47, "Al208–O216": 3.31, "O227–Al243": 3.49, "O239–Si269": 2.47, "Al246–O260": 2.82}, "largest_move_of_a_host_atom_angstrom": {"within 5 Å": 1.44, "beyond": 0.63}, "included_correction_for_periodic_images_eV": 0.1, "near_atoms_angstrom": {"O257": [1.27, 1.32, 1.59], "O263": [-0.78, -0.19, -2.56], "O202": [1.19, -1.81, -1.6], "O237": [-1.91, 1.28, 1.51], "O259": [-1.6, -1.68, 1.49], "Al229": [-0.29, 1.97], "H166": [0.67, -0.89, 2.77], "Al234": [-0.37, -2.0, -2.4], "Al194": [-2.49, -0.31, 1.96], "O274": [2.98, -0.11], "Al222": [0.12, 1.25, -3.17], "O248": [1.84, 0.43, -2.98], "Al223": [2.45, -2.55, -0.61], "O216": [0.58, 2.79, -2.26], "Si275": [2.9, 1.62, 1.69], "O186": [-2.63, 1.3], "H276": [1.55, 2.97, -2.27], "Al230": [4.24, 0.34, -0.43], "O188": [-0.45, 1.22], "Al253": [-4.24, -0.87, -0.59], "Al231": [-2.91, 2.92, 1.81], "Al208": [3.43, 3.16, -0.61], "O191": [4.4, 0.65, 1.54], "O225": [3.12, 2.8], "O264": [3.28, 3.22, 1.52], "Al178": [-0.63, 3.97, -2.89], "O190": [2.38, 4.58, -0.31], "O207": [-4.66, 2.27, 1.45], "O251": [-5.45, 0.82, -0.52], "Si169": [-5.03, 2.44, -0.16], "Al184": [-5.36, 0.69, 1.95], "O239": [-3.31, 4.64, 1.63], "O227": [5.18, 3.31, -0.47], "N10": [-5.39, 0.64, 3.78], "O200": [5.21, -4.02, -1.03], "Si262": [-3.58, -5.46, 2.02], "O245": [3.52, -5.63, -2.46], "O196": [5.49, -3.7, -3.37], "Al243": [5.21, -5.26, -2.37], "O260": [-5.68, 4.85, -2.75]}}, "change of HSE06's formation energy in a cell of twice the area, eV": -0.01, "higher_forms_without_the_electronic_search": {"r²SCAN": [{"eV_higher": 0.4, "net_spin_moment_mu_B": 0, "new_bonds_angstrom": {"Al176–O204": 1.84, "Al176–O236": 1.81, "O198–Al246": 2.14, "O216–H276": 0.96, "O218–Al261": 1.79, "Al231–O256": 2.11}, "broken_bonds_angstrom": {"Al174–O211": 3.1, "Al176–O218": 3.76, "Al176–O241": 2.97, "Al178–O216": 3.25, "O250–Al261": 3.26}}, {"eV_higher": 0.65, "net_spin_moment_mu_B": 0, "new_bonds_angstrom": {"Al174–O251": 2.09, "O217–Al222": 2.1, "Al232–O270": 1.82, "O263–H276": 0.97}, "broken_bonds_angstrom": {"Al184–O251": 2.61, "Al232–O263": 3.13}}, {"eV_higher": 0.86, "net_spin_moment_mu_B": 0, "new_bonds_angstrom": {"Al174–O251": 2.09, "Al176–O236": 2.18, "O182–Al261": 2.24, "O216–Al229": 1.98, "O216–H276": 0.96, "O217–Al222": 1.88, "Al232–O270": 2.07}, "broken_bonds_angstrom": {"Al178–O216": 3.58, "Al184–O251": 2.68, "O216–Al222": 3.54, "Al220–O236": 2.83, "Al223–O233": 2.8}}, {"eV_higher": 0.9, "net_spin_moment_mu_B": 0, "new_bonds_angstrom": {"Al174–O251": 2.22, "O182–Al222": 1.9, "O196–Al243": 1.88, "Al206–O249": 2.15, "Al208–O227": 1.8, "O216–H276": 0.96, "O217–Al222": 1.89, "Al232–O270": 2.01}, "broken_bonds_angstrom": {"O183–Al234": 2.89, "Al184–O251": 2.5, "Al208–O216": 2.91, "O216–Al222": 3.3, "Al222–O248": 2.73, "O227–Al243": 3.3, "O239–Si269": 2.49, "Al246–O260": 2.8}}, {"eV_higher": 1.03, "net_spin_moment_mu_B": 0, "new_bonds_angstrom": {"Al176–O236": 2.2, "O216–H276": 0.96, "O217–Al222": 2.11}, "broken_bonds_angstrom": {"Al178–O216": 2.98, "Al184–O251": 2.54, "Al220–O236": 2.76, "Al223–O233": 2.76}}, {"eV_higher": 1.1, "net_spin_moment_mu_B": 0, "new_bonds_angstrom": {"O219–H276": 0.98}, "broken_bonds_angstrom": {"Al174–O211": 2.49, "O219–Al222": 2.89}}, {"eV_higher": 1.15, "net_spin_moment_mu_B": 0, "new_bonds_angstrom": {"Al208–O227": 1.9, "O216–H276": 0.96, "O217–Al222": 2.04}, "broken_bonds_angstrom": {"Al208–O216": 3.29, "O219–Al222": 2.71}}]}}, {"charge": "0", "formation_energy_eV": {"HISS": 2.34}, "in_HSE06": {"net_spin_moment_mu_B": 1, "atoms": [{"atom": "H276", "bonds_angstrom": {}, "iao_charge": 0.04}], "largest_move_of_a_host_atom_angstrom": {"within 5 Å": 0.05, "beyond": 0.01}, "hirshfeld_spins": {"H276": 0.76}, "hyperfine_couplings_MHz": [{"atom": "H276", "isotope": "H-1", "isotropic": 1436.5, "principal_values": [1434.7, 1436.7, 1438.0]}, {"atom": "O257", "isotope": "O-17", "isotropic": -26.9, "principal_values": [-36.8, -22.1, -21.7]}, {"atom": "O263", "isotope": "O-17", "isotropic": -14.4, "principal_values": [-20.9, -11.2, -11.2]}, {"atom": "O259", "isotope": "O-17", "isotropic": -13.4, "principal_values": [-17.9, -11.2, -11.1]}], "localised_orbitals": [{"eV": 4.49, "spin": "down", "filling": 0.0, "share_on_the_near_atoms": 0.48, "largest_shares": {"H276": 0.29}}], "included_correction_for_periodic_images_eV": 0.0, "near_atoms_angstrom": {"H276": [0.0, 0.0, 0.0], "O257": [1.21, 1.48, 1.63], "O263": [-0.71, -0.21, -2.53], "O259": [-1.68, -1.56, 1.51], "O202": [1.25, -1.87, -1.62], "Al229": [-0.36, 2.0], "O237": [-2.0, 1.39, 1.53], "H166": [0.62, -0.82, 2.76], "Al234": [-0.31, -2.02, -2.44], "O274": [2.79, 1.63, -0.16], "Al194": [-2.58, -0.19, 1.96], "Al222": [0.23, 1.21, -3.07], "O216": [0.6, 2.69, -2.07], "O248": [1.9, 0.33, -2.97], "Al223": [2.47, -2.61, -0.6], "Si275": [1.77, 1.71], "O186": [2.38, -2.64, 1.26]}}, "change of HSE06's formation energy in a cell of twice the area, eV": 0.0}, {"charge": "−1", "in_HSE06": {"net_spin_moment_mu_B": 0, "atoms": [{"atom": "H276", "bonds_angstrom": {"Al261": 1.575}, "iao_charge": -0.25}, {"atom": "O171", "bonds_angstrom": {"Si179": 1.66, "Al253": 1.73}, "bond_angles_degrees": [141.4], "iao_charge": -0.91, "iao_charge_in_the_clean_stack": -0.88}, {"atom": "Al174", "bonds_angstrom": {"O270": 1.693, "O211": 1.769, "O266": 1.852, "O250": 1.975}, "bond_angles_degrees": [90.3, 102.2, 102.8, 110.8, 120.0, 130.7], "iao_charge": 1.35, "iao_charge_in_the_clean_stack": 1.35}, {"atom": "O211", "bonds_angstrom": {"Si215": 1.587, "Al174": 1.769}, "bond_angles_degrees": [145.8], "iao_charge": -0.91, "iao_charge_in_the_clean_stack": -0.88}, {"atom": "Al261", "bonds_angstrom": {"H276": 1.575, "O256": 1.745, "O219": 1.758, "O250": 1.994}, "bond_angles_degrees": [95.8, 106.4, 107.7, 111.9, 112.0, 120.4], "iao_charge": 1.12, "iao_charge_in_the_clean_stack": 1.35}], "new_bonds_angstrom": {"Al206–O249": 2.11, "Al261–H276": 1.58}, "broken_bonds_angstrom": {"O171–Al174": 2.6, "O211–Al261": 2.93}, "largest_move_of_a_host_atom_angstrom": {"within 5 Å": 0.98, "beyond": 0.48}, "localised_orbitals": [{"eV": 0.05, "spin": "both", "filling": 1.0, "share_on_the_near_atoms": 0.73, "largest_shares": {"H276": 0.36, "O219": 0.12, "O237": 0.1, "O182": 0.05}}], "included_correction_for_periodic_images_eV": 0.12, "near_atoms_angstrom": {"H276": [-1.51, 0.99, -0.52], "O257": [1.2, 1.46, 1.61], "O259": [-1.64, -1.55, 1.55], "O202": [1.23, -1.85, -1.63], "O263": [-0.72, -0.23, -2.66], "Al229": [-0.37, 2.0], "H166": [0.61, -0.83, 2.77], "O237": [-2.04, 1.42, 1.7], "Al234": [-0.31, -2.02, -2.49], "Al194": [-2.59, -0.2, 1.97], "O274": [2.83, 1.62, -0.16], "Al222": [0.21, 1.25, -3.06], "Al261": [-2.48, 1.76], "O216": [0.69, 2.74, -2.08], "O248": [0.34, -2.99], "Al223": [2.44, -2.59, -0.6], "Si275": [2.84, 1.74, 1.68], "O186": [-2.65, 1.28], "O219": [-2.86], "O250": [-3.6, 0.17, -1.96], "Al253": [-1.06, -0.58], "O256": [-3.5, 2.89, -0.65], "O266": [4.42, 0.39], "O171": [-5.57, -1.62, -1.38], "Al174": [-5.31, 0.48, -2.9], "O211": [-5.01, 2.22, -2.9], "Si179": [5.17, -3.01, -1.89], "O270": [-5.12, -0.41, -4.32], "Si215": [-5.02, -3.76]}}, "change of HSE06's formation energy in a cell of twice the area, eV": 0.01, "higher_forms_without_the_electronic_search": {"HSE06": [{"eV_higher": 0.12, "net_spin_moment_mu_B": 0, "new_bonds_angstrom": {"Al208–H276": 1.88, "Al229–H276": 1.69}, "broken_bonds_angstrom": {"O219–Al222": 2.51}}], "r²SCAN": [{"eV_higher": 0.11, "net_spin_moment_mu_B": 0, "new_bonds_angstrom": {"Al208–H276": 1.88, "Al229–H276": 1.69}}, {"eV_higher": 0.15, "net_spin_moment_mu_B": 0, "new_bonds_angstrom": {"Al178–H276": 1.56, "Al206–O249": 2.09, "O217–Al222": 2.1, "O219–Al232": 1.98}, "broken_bonds_angstrom": {"Al174–O211": 2.73, "Al178–O185": 3.33, "Al178–O241": 2.84, "O219–Al222": 2.95, "O239–Si269": 2.61, "Al246–O260": 2.92}}, {"eV_higher": 0.76, "net_spin_moment_mu_B": 0, "new_bonds_angstrom": {"Al208–H276": 1.74, "O219–Al232": 2.13, "Al222–H276": 1.7, "Al231–O256": 2.15}, "broken_bonds_angstrom": {"Al174–O211": 2.55, "Al178–O241": 2.83, "O219–Al222": 2.82}}]}}], "agreement_of_the_functionals": {"formation_energies_of_one_sign": "3 of 3"}, "run_times": ["r²SCAN relaxation in our DFT code, 31 runs (275 to 276 atoms): 104 to 1,012 s each on 16 vCPUs (AMD EPYC, AMD EPYC 9755, AMD EPYC 9R45, Intel Xeon, Intel Xeon 6975P-C, Intel Xeon Platinum 8259CL).", "search of the defect's forms with the learned potential PET-MAD, 2 runs (276 atoms): 636 to 760 s each on 16 vCPUs (AMD EPYC, Intel Xeon).", "r²SCAN single point with a search for lower states in our DFT code, 4 runs (275 to 276 atoms): 134 to 386 s each on 16 vCPUs (AMD EPYC, AMD EPYC 9R45, Intel Xeon).", "r²SCAN rough single points on the proposed forms in our DFT code, 8 runs (276 atoms): 117 to 270 s each on 16 vCPUs (AMD EPYC, Intel Xeon, Intel Xeon 6975P-C).", "relaxations with a learned potential, and not DFT, 6 runs (276 atoms): 10 to 21 s each on one shared H100.", "HSE06 relaxation in our DFT code, 4 runs (275 to 276 atoms): 345 to 985 s each on 16 vCPUs (AMD EPYC, AMD EPYC 9755, Intel Xeon).", "HSE06 single point with a search for lower states in our DFT code (275 atoms): 43 s on one H200.", "HSE06 relaxation in our DFT code (276 atoms): 3,372 s on 32 vCPUs (Intel Xeon).", "HSE06 single point with a search for lower states in our DFT code, 3 runs (276 atoms): 39 to 44 s each on one H100.", "HISS single point with a search for lower states in our DFT code, 3 runs (276 atoms): 835 to 1,423 s each on 32 vCPUs (AMD EPYC, Intel Xeon).", "HISS single point with a search for lower states in our DFT code (275 atoms): 75 s on one H100.", "TASK single point with a search for lower states in our DFT code, 4 runs (275 to 276 atoms): 131 to 379 s each on 16 vCPUs (AMD EPYC, Intel Xeon).", "HSE06 single point with a search for lower states in our DFT code (276 atoms): 4,055 s on 32 vCPUs (Intel Xeon).", "r²SCAN relaxation in our DFT code (275 atoms): 16 s on one H100.", "HSE06 relaxation in our DFT code (550 atoms): 34 s on one H200.", "HSE06 relaxation in our DFT code, 3 runs (551 atoms): 1,073 to 1,592 s each on 60 vCPUs (AMD EPYC, Intel Xeon)."]}